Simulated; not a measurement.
{"formula": "FeAsO4", "space_group": "P3_121", "property": "magnetic ground state among collinear orders", "method": {"name": "r²SCAN+U (U = 2.5 eV on Fe)", "program": "dft", "known_error": "On oxides and halides with a U in our tests, it told rightly whether a magnet has a net moment or is an antiferromagnet in 158 of 184, missed measured ordered moments by 0.3 μB on average, and gave an order to 10 of 11 that really have none. Its competing phases and elements may have used any of our builds. Put on one zero, their energies agreed within 0.13 meV per atom in nine of ten, but about one magnetic run in fifty ended in another state."}, "notes": ["The moments are spins alone, and a site's is that within a sphere whose radius is about 0.4 of its atom's shortest bond.", "A label such as O1 counts that element's sites, in the structure's order.", "In our tests on oxides, the gap in r²SCAN with a U missed measured ones by 0.5 eV on average, and was about as often too wide as too narrow."], "caution": "Some of these results are doubtful; see the notes after them.", "structure": {"cell": {"a": 5.134, "c": 11.617}, "sites": [["Fe", "3a", 0.4507, 0, "1/3"], ["As", "3b", 0.4467, 0, "5/6"], ["O", "6c", 0.0874, 0.6801, 0.2803], ["O", "6c", 0.1102, 0.7113, 0.7939]], "relaxed_in": "r²SCAN+U (U = 2.5 eV on Fe)", "starting_structure": "a guess, made by putting other elements into another crystal's structure, and relaxing or resizing it with learned potentials"}, "values": {"magnetic_order": "antiferromagnetic", "kind_of_order_is_decided_in_this_method": true, "net_moment_μB_per_formula_unit": 0.0, "site_moments_μB": {"Fe": [3.84, -3.84], "O1": [0.11, -0.11], "O2": [0.12, -0.12]}, "list_of_orders": [{"order": "the ground state's order (spins opposed in all of the Fe–Fe pairs at 4.67 Å, none at 5.13 Å and all at 5.57 Å)", "energy_meV_per_magnetic_atom": -13.7}, {"order": "spins opposed in 1/3 of the Fe–Fe pairs at 4.67 Å, 2/3 at 5.13 Å and 1/3 at 5.57 Å", "energy_meV_per_magnetic_atom": -10.8}, {"order": "spins opposed in 2/3 of the Fe–Fe pairs at 4.67 Å, none at 5.13 Å and 2/3 at 5.57 Å", "energy_meV_per_magnetic_atom": -9.2}, {"order": "spins opposed in 2/3 of the Fe–Fe pairs at 4.67 Å, 2/3 at 5.13 Å and none at 5.57 Å", "energy_meV_per_magnetic_atom": -8.2}, {"order": "parallel spins", "energy_meV_per_magnetic_atom": 0}]}, "ground_state": {"method": "r²SCAN+U", "program": "dft", "energy_above_hull_meV_per_atom": 27}, "notes_on_the_results": {"notes": ["By their coarse meshes of k-points, the list's energies can be several meV off.", "The crystal lies 27 meV per atom above another structure of this formula, one from our own calculations in space group Pbcn.", "Another structure of this formula, a measured one (COD 1544550) in space group P2_1/c, lies 24 meV per atom below the crystal.", "Spins are opposed in all of the Fe–Fe pairs at 4.67 Å and in none at 5.13 Å. The spins form alternating (001) layers, 3.9 Å apart.", "This is the lowest state found from eight collinear starts. The list's distances and energies, per Fe, are from rougher runs with fewer k-points, on the structure relaxed from parallel spins. With the full k-points, and relaxed only where that promised a gain, this state lies 13.7 meV per Fe below parallel spins. Relaxing this order promised next to no gain, so its structure is the one to which the parallel start relaxed. The list leaves out further states, from −7.8 up."]}}